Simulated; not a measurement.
{"formula": "ZrTiFe2Ir2Al2", "space_group": "P-4m2", "property": "band gap under pressure", "method": {"name": "r²SCAN, from cells of slightly less and more volume with the shape and atoms relaxed, at 0 K", "program": "dft", "known_error": "In our tests of r²SCAN on nine mostly stiff crystals without moments, the gap's dE/d ln V was on average 1.0 eV from the measured one and its dE/dP 7 meV per GPa, though a soft crystal's error per GPa can be many times that."}, "notes": ["The slopes leave out spin–orbit coupling, which can change them.", "The remaining notes are on the crystal's structure and ground state.", "r²SCAN puts the magnetic metals Cr, Fe and Co too low in energy beside many of their compounds, so one that has been made can seem unstable, most of all where that element is among its competing phases.", "In an intermetallic compound, boride, carbide or silicide of a transition metal, the gap in r²SCAN can be too wide as well as too narrow."], "caution": "Some of these results are doubtful; see the notes after them.", "structure": {"cell": {"a": 4.284, "c": 6.086}, "sites": [["Zr", "1a", 0, 0, 0], ["Ti", "1c", 0.5, 0.5, 0.5], ["Fe", "2g", 0, 0.5, 0.2607], ["Ir", "2g", 0, 0.5, 0.7392], ["Al", "1b", 0.5, 0.5, 0], ["Al", "1d", 0, 0, 0.5]], "relaxed_in": "r²SCAN", "starting_structure": "a calculated one from the Open Quantum Materials Database"}, "values": {"gap_slope_with_pressure_meV_per_GPa": 4.3, "gap_slope_with_log_volume_eV": -0.93, "least_direct_gap_slope_with_log_volume_eV": -0.97, "hydrostatic_bulk_modulus_GPa": 217}, "ground_state": {"method": "r²SCAN", "program": "dft", "energy_above_hull_meV_per_atom": 74, "band_gap_eV": 0.55, "band_gap_with_spin_orbit_eV": 0.51, "magnetic_order": "none"}, "notes_on_the_results": {"notes": ["With 2% less and more volume (steps of 0.02 in ln V), and the shape and atoms relaxed, the pressure changes by +4.52 and −4.15 GPa, which is a bulk modulus of 217 GPa. Each 1% of volume changes a by 0.33% and c by 0.33%.", "The r²SCAN gap changes by +19 meV when squeezed and by −18 meV when stretched, so dE/d ln V is −0.93 eV and dE/dP is 4.3 meV per GPa.", "The least direct gap changes by +20 meV when squeezed and by −19 meV when stretched, so its dE/d ln V is −0.97 eV and its dE/dP is 4.5 meV per GPa.", "A slope of under 1 eV in the volume is within the method's error, so even its sign is unsure."]}, "run_times": {"this_property": ["r²SCAN relaxation in a fixed cell, 5 runs (8 atoms, 360 k-points): from 11 s (2 steps) to 21 s (4 steps) on 4 vCPUs, summing to 76 s.", "r²SCAN single point with band energies, 3 runs (8 atoms): from 8 s (192 k-points, bands at 42 k-points) to 16 s (192 k-points, bands at 64 k-points) on 4 vCPUs, summing to 37 s.", "Together these used 7.5 vCPU-minutes."]}}